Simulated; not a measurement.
{"formula": "CuMg5O6", "space_group": "C2/m", "property": "surface energy and band edges", "of": {"face": "(0 2 1)", "termination": "half a plane of O, with half a plane of Cu at 0.28 Å, half a plane of O at 0.57 Å and Mg at 0.85 Å beneath it as cut"}, "method": {"name": "r²SCAN on a slab, with HSE06 for the band edges that are marked so", "program": "dft", "known_error": "Magnets with a gap are untested, and on ten faces of other crystals ionisation energies were on average 0.8 eV too low in r²SCAN and 0.4 eV off in HSE06, and up to 1.7 and 1.1 too low."}, "notes": ["The slab was started in the crystal's magnetic order, and no other was tried at the face.", "The moments are sizes, for each element's outermost atoms, however deep those lie. Each is within a sphere whose radius is about 0.4 of its atom's shortest bond, so a change in that bond at the face changes the value by that alone.", "The cut isn't flat, but goes round some atoms.", "The cut breaks 26.2 Mg–O (2.06 to 2.19 Å) and 5.8 Cu–O (2.05 to 2.31 Å) bonds per nm², for the two new faces together.", "The slab's atoms weren't shaken in DFT, so any distortion that orders the orbitals at the face may have been missed. In our tests with a U on six faces whose ions have a choice of orbitals, shaking lowered two surface energies, by 12 and 23%.", "The slab is bare and stoichiometric. A learned potential (PET-OMat) chose its cut and starting positions, from which r²SCAN relaxed it, with its middle held. A reconstruction may have been missed.", "The remaining notes are on the crystal's structure and ground state.", "r²SCAN can choose the wrong magnetic order, or give one to a crystal that really has none."], "caution": "The crystal's structure or ground state is in some doubt; see the notes after the results.", "values": {"surface_energy_J_per_m2": 1.63, "ionisation_energy_eV": 4.95, "electron_affinity_eV": 3.92, "ionisation_energy_hse06_eV": 6.33, "electron_affinity_hse06_eV": 2.7, "gap_at_face_eV": 1.03, "tensile_surface_stress_averaged_over_directions_N_per_m": 1.1, "outer_atoms_move_out_from_slab_middle_A": {"O": 0.05}, "moment_within_spheres_of_topmost_atoms_μB": {"Cu": 0.55}, "their_moment_within_spheres_in_the_crystal_μB": {"Cu": 0.67}}, "structure": {"cell": {"a": 5.244, "b": 8.795, "c": 5.247, "beta": 112.06}, "sites": [["Cu", "2a", 0, 0, 0], ["Mg", "2d", 0, 0.5, 0.5], ["Mg", "4g", 0, 0.3356, 0], ["Mg", "4h", 0, 0.1631, 0.5], ["O", "4i", 0.266, 0, 0.7349], ["O", "8j", 0.2433, 0.1667, 0.2465]], "relaxed_in": "r²SCAN", "starting_structure": "a calculated one from the Alexandria database", "slab": {"atoms": 144, "thickness_A": 19.6, "surface_cell": {"a": 5.24, "b": 13.18, "gamma": 95.7}}}, "ground_state": {"method": "r²SCAN", "program": "dft", "energy_above_hull_meV_per_atom": 42, "magnetic_order": "antiferromagnetic"}, "notes_on_the_results": {"notes": ["The remaining notes are on the crystal's structure and ground state.", "Without a U, the gap in r²SCAN of a compound with moments on an open d shell can be several times too narrow."]}, "run_times": {"this_property": ["The learned potential PET-OMat, first guess at the structure, which DFT may not use (24 atoms): 8 s on 4 vCPUs (Intel Xeon).", "The learned potential PET-OMat, screening and relaxations of candidate slabs, 5 runs: from 9 s (at most 96 atoms) to 3.4 min (at most 96 atoms, 8 faces) on 16 vCPUs, summing to 8.1 min.", "r²SCAN relaxation in a fixed cell, 6 runs (spin-polarised, cell with vacuum): from 37 s (120 atoms, 4 k-points, 5 steps) to 7.9 min (192 atoms, 6 k-points, 4 steps) on 16 vCPUs, summing to 18 min.", "r²SCAN single point (120 atoms, 12 k-points, spin-polarised, cell with vacuum): 7 s on one H100 GPU.", "r²SCAN single point, 12 runs (spin-polarised): from 5 s (24 atoms, 64 k-points) to 11 min (192 atoms, 12 k-points, cell with vacuum) on 16 vCPUs, summing to 31 min.", "r²SCAN single point with band energies, 3 runs (spin-polarised, cell with vacuum): from 5.7 min to 15 min (both of those: 192 atoms, 12 k-points, bands at 14 k-points) on 16 vCPUs, summing to 28 min.", "r²SCAN single point with band energies (24 atoms, 32 k-points, bands at 1 k-point, spin-polarised): 29 s on 4 vCPUs (Intel Xeon).", "HSE06 single point with band energies (24 atoms, 32 k-points, bands at 6 k-points, spin-polarised): 46 s on 16 vCPUs (AMD EPYC).", "HSE06 single point, 3 runs (spin-polarised, cell with vacuum): from 8.4 min (120 atoms, 4 k-points) to 15 min (96 atoms, 8 k-points) on 16 vCPUs, summing to 37 min.", "Together these used 33 vCPU-hours and 7 s of an H100.", "These runs were for 3 cuts of its faces together."]}}